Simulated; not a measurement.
{"formula": "GaNb(PO4)2(SO4)", "space_group": "Cc", "property": "Raman spectrum", "method": {"name": "harmonic modes at Γ, from force constants, Born charges and Raman tensors by perturbation theory in r²SCAN, with Placzek's formula for a powder's areas at 532 nm and 300 K, off resonance", "program": "The DFT code, with our own scripts for the modes, their symmetries and their areas", "known_error": "In our tests on 40 insulators, half of 110 measured Raman lines were met within 1.4%, and nine in ten within 7%; none of those crystals had an imaginary mode at Γ."}, "notes": ["Strongest means of largest area. Widths aren't calculated, and a narrow line may stand taller.", "A mode whose frequency is imaginary or zero has no Raman strength.", "Only a few kinds of bond are examined in naming a mode's motion, so it may also stretch others.", "Polar modes are given at their transverse frequencies, with only the Raman area that is scattered within about 15 cm⁻¹ of those. Their longitudinal and oblique waves scatter at other frequencies, and are left out of the lines, the total and the shares.", "A negative frequency is an imaginary one.", "Stability away from Γ wasn't calculated.", "The remaining notes are on the crystal's structure and ground state.", "In a wide-gap oxide of Ti, V, Nb, Ta, Mo or W, the gap in r²SCAN is typically 0 to 15% below the measured edge of absorption, by our tests."], "caution": "Some of these results are doubtful; see the notes after them.", "structure": {"cell": {"a": 14.793, "b": 8.553, "c": 8.835, "beta": 124.46}, "sites": [["Ga", "4a", -0.0067, 0.2482, -0.0013], ["Nb", "4a", 0.2157, 0.2589, 0.644], ["P", "4a", 0.0944, 0.4709, 0.8119], ["P", "4a", 0.4637, 0.4081, 0.8041], ["S", "4a", 0.2527, 0.1081, 0.3243], ["O", "4a", 0.0393, 0.3662, 0.8701], ["O", "4a", 0.0178, 0.4278, 0.1504], ["O", "4a", 0.0705, 0.1703, 0.4668], ["O", "4a", 0.1493, 0.1725, 0.1762], ["O", "4a", 0.1833, 0.427, 0.4768], ["O", "4a", 0.1658, 0.3689, 0.7686], ["O", "4a", 0.2692, 0.1291, 0.5046], ["O", "4a", 0.2532, 0.0656, 0.8017], ["O", "4a", 0.3413, 0.1763, 0.32], ["O", "4a", 0.3668, 0.3268, 0.7998], ["O", "4a", 0.4642, 0.4202, 0.3368], ["O", "4a", 0.4488, 0.3765, 0.6237]], "relaxed_in": "r²SCAN", "starting_structure": "a calculated one from the Materials Project"}, "values": {"lines_allowed_by_symmetry": 99, "strongest_line_cm-1": null, "strongest_line_percent_of_area": null, "strongest_line_efficiency_1e-9_per_cm_per_sr": null, "total_efficiency_1e-9_per_cm_per_sr": null, "lines": [{"frequency_cm-1": -33, "symmetry": "A″", "area_percent_of_strongest": null, "kinetic_energy_and_motion": "O 97%"}, {"frequency_cm-1": 58, "symmetry": "A″", "area_percent_of_strongest": null, "kinetic_energy_and_motion": "O 94%; turns PO₄ groups"}, {"frequency_cm-1": 66, "symmetry": "A′", "area_percent_of_strongest": null, "kinetic_energy_and_motion": "O 84%"}, {"frequency_cm-1": 103, "symmetry": "A″", "area_percent_of_strongest": null, "kinetic_energy_and_motion": "O 85%"}, {"frequency_cm-1": 103, "symmetry": "A′", "area_percent_of_strongest": null, "kinetic_energy_and_motion": "O 89%; turns SO₄ groups"}, {"frequency_cm-1": 119, "symmetry": "A′", "area_percent_of_strongest": null, "kinetic_energy_and_motion": "O 65%, Ga 20%"}, {"frequency_cm-1": 124, "symmetry": "A′", "area_percent_of_strongest": null, "kinetic_energy_and_motion": "O 84%"}, {"frequency_cm-1": 133, "symmetry": "A″", "area_percent_of_strongest": null, "kinetic_energy_and_motion": "O 74%"}, {"frequency_cm-1": 136, "symmetry": "A′", "area_percent_of_strongest": null, "kinetic_energy_and_motion": "O 78%"}, {"frequency_cm-1": 139, "symmetry": "A″", "area_percent_of_strongest": null, "kinetic_energy_and_motion": "O 60%, P 22%; shifts PO₄ groups"}, {"frequency_cm-1": 141, "symmetry": "A′", "area_percent_of_strongest": null, "kinetic_energy_and_motion": "O 56%, Ga 18%"}, {"frequency_cm-1": 153, "symmetry": "A″", "area_percent_of_strongest": null, "kinetic_energy_and_motion": "O 46%, Ga 36%"}, {"frequency_cm-1": 156, "symmetry": "A′", "area_percent_of_strongest": null, "kinetic_energy_and_motion": "O 49%, Nb 21%"}, {"frequency_cm-1": 156, "symmetry": "A″", "area_percent_of_strongest": null, "kinetic_energy_and_motion": "O 53%, Nb 19%"}, {"frequency_cm-1": 168, "symmetry": "A′", "area_percent_of_strongest": null, "kinetic_energy_and_motion": "O 42%, Nb 31%, P 18%"}, {"frequency_cm-1": 168, "symmetry": "A″", "area_percent_of_strongest": null, "kinetic_energy_and_motion": "Nb 40%, O 39%"}, {"frequency_cm-1": 177, "symmetry": "A′", "area_percent_of_strongest": null, "kinetic_energy_and_motion": "O 74%, P 15%"}, {"frequency_cm-1": 178, "symmetry": "A″", "area_percent_of_strongest": null, "kinetic_energy_and_motion": "O 65%, Ga 23%"}, {"frequency_cm-1": 183, "symmetry": "A′", "area_percent_of_strongest": null, "kinetic_energy_and_motion": "O 55%, Ga 22%, P 15%"}, {"frequency_cm-1": 189, "symmetry": "A″", "area_percent_of_strongest": null, "kinetic_energy_and_motion": "O 59%, Ga 25%"}, {"frequency_cm-1": 194, "symmetry": "A′", "area_percent_of_strongest": null, "kinetic_energy_and_motion": "O 77%"}, {"frequency_cm-1": 206, "symmetry": "A″", "area_percent_of_strongest": null, "kinetic_energy_and_motion": "O 75%"}, {"frequency_cm-1": 210, "symmetry": "A″", "area_percent_of_strongest": null, "kinetic_energy_and_motion": "O 75%"}, {"frequency_cm-1": 218, "symmetry": "A′", "area_percent_of_strongest": null, "kinetic_energy_and_motion": "O 83%; turns PO₄ groups"}, {"frequency_cm-1": 234, "symmetry": "A″", "area_percent_of_strongest": null, "kinetic_energy_and_motion": "O 72%, Ga 20%"}, {"frequency_cm-1": 234, "symmetry": "A′", "area_percent_of_strongest": null, "kinetic_energy_and_motion": "O 70%"}, {"frequency_cm-1": 237, "symmetry": "A″", "area_percent_of_strongest": null, "kinetic_energy_and_motion": "O 83%; turns PO₄ groups"}, {"frequency_cm-1": 244, "symmetry": "A′", "area_percent_of_strongest": null, "kinetic_energy_and_motion": "Ga 52%, O 42%"}, {"frequency_cm-1": 245, "symmetry": "A″", "area_percent_of_strongest": null, "kinetic_energy_and_motion": "O 62%, Ga 29%"}, {"frequency_cm-1": 248, "symmetry": "A″", "area_percent_of_strongest": null, "kinetic_energy_and_motion": "O 66%, Ga 22%"}, {"frequency_cm-1": 253, "symmetry": "A′", "area_percent_of_strongest": null, "kinetic_energy_and_motion": "O 78%"}, {"frequency_cm-1": 255, "symmetry": "A′", "area_percent_of_strongest": null, "kinetic_energy_and_motion": "O 76%"}, {"frequency_cm-1": 271, "symmetry": "A′", "area_percent_of_strongest": null, "kinetic_energy_and_motion": "O 80%"}, {"frequency_cm-1": 272, "symmetry": "A″", "area_percent_of_strongest": null, "kinetic_energy_and_motion": "O 60%, Nb 27%"}, {"frequency_cm-1": 282, "symmetry": "A′", "area_percent_of_strongest": null, "kinetic_energy_and_motion": "O 66%, Nb 20%"}, {"frequency_cm-1": 283, "symmetry": "A″", "area_percent_of_strongest": null, "kinetic_energy_and_motion": "O 77%"}, {"frequency_cm-1": 306, "symmetry": "A″", "area_percent_of_strongest": null, "kinetic_energy_and_motion": "O 48%, Nb 40%"}, {"frequency_cm-1": 308, "symmetry": "A′", "area_percent_of_strongest": null, "kinetic_energy_and_motion": "O 66%, Nb 22%"}, {"frequency_cm-1": 311, "symmetry": "A″", "area_percent_of_strongest": null, "kinetic_energy_and_motion": "O 68%, Nb 21%"}, {"frequency_cm-1": 323, "symmetry": "A′", "area_percent_of_strongest": null, "kinetic_energy_and_motion": "O 82%"}, {"frequency_cm-1": 330, "symmetry": "A″", "area_percent_of_strongest": null, "kinetic_energy_and_motion": "O 76%"}, {"frequency_cm-1": 332, "symmetry": "A′", "area_percent_of_strongest": null, "kinetic_energy_and_motion": "O 71%, Nb 26%"}, {"frequency_cm-1": 357, "symmetry": "A′", "area_percent_of_strongest": null, "kinetic_energy_and_motion": "O 74%, Ga 20%"}, {"frequency_cm-1": 361, "symmetry": "A″", "area_percent_of_strongest": null, "kinetic_energy_and_motion": "O 88%; bends PO₄ groups"}, {"frequency_cm-1": 371, "symmetry": "A″", "area_percent_of_strongest": null, "kinetic_energy_and_motion": "O 74%, Ga 16%"}, {"frequency_cm-1": 375, "symmetry": "A″", "area_percent_of_strongest": null, "kinetic_energy_and_motion": "O 90%"}, {"frequency_cm-1": 400, "symmetry": "A′", "area_percent_of_strongest": null, "kinetic_energy_and_motion": "O 94%; bends PO₄ groups"}, {"frequency_cm-1": 412, "symmetry": "A″", "area_percent_of_strongest": null, "kinetic_energy_and_motion": "O 92%; bends PO₄ groups"}, {"frequency_cm-1": 415, "symmetry": "A′", "area_percent_of_strongest": null, "kinetic_energy_and_motion": "O 94%; bends PO₄ groups"}, {"frequency_cm-1": 417, "symmetry": "A′", "area_percent_of_strongest": null, "kinetic_energy_and_motion": "O 96%; bends PO₄ groups"}, {"frequency_cm-1": 429, "symmetry": "A′", "area_percent_of_strongest": null, "kinetic_energy_and_motion": "O 94%; bends PO₄ groups"}, {"frequency_cm-1": 435, "symmetry": "A″", "area_percent_of_strongest": null, "kinetic_energy_and_motion": "O 92%"}, {"frequency_cm-1": 440, "symmetry": "A″", "area_percent_of_strongest": null, "kinetic_energy_and_motion": "O 92%"}, {"frequency_cm-1": 447, "symmetry": "A′", "area_percent_of_strongest": null, "kinetic_energy_and_motion": "O 95%"}, {"frequency_cm-1": 450, "symmetry": "A″", "area_percent_of_strongest": null, "kinetic_energy_and_motion": "O 91%; bends PO₄ groups"}, {"frequency_cm-1": 456, "symmetry": "A′", "area_percent_of_strongest": null, "kinetic_energy_and_motion": "O 97%; bends SO₄ groups"}, {"frequency_cm-1": 462, "symmetry": "A″", "area_percent_of_strongest": null, "kinetic_energy_and_motion": "O 96%; bends SO₄ groups"}, {"frequency_cm-1": 518, "symmetry": "A′", "area_percent_of_strongest": null, "kinetic_energy_and_motion": "O 66%, P 32%; bends PO₄ groups"}, {"frequency_cm-1": 541, "symmetry": "A″", "area_percent_of_strongest": null, "kinetic_energy_and_motion": "O 64%, P 33%; bends PO₄ groups"}, {"frequency_cm-1": 548, "symmetry": "A′", "area_percent_of_strongest": null, "kinetic_energy_and_motion": "O 56%, P 37%; bends PO₄ groups"}, {"frequency_cm-1": 554, "symmetry": "A″", "area_percent_of_strongest": null, "kinetic_energy_and_motion": "O 63%, P 30%; bends PO₄ groups"}, {"frequency_cm-1": 572, "symmetry": "A″", "area_percent_of_strongest": null, "kinetic_energy_and_motion": "P 48%, O 46%; bends PO₄ groups"}, {"frequency_cm-1": 580, "symmetry": "A′", "area_percent_of_strongest": null, "kinetic_energy_and_motion": "O 59%, S 23%; bends SO₄ groups"}, {"frequency_cm-1": 582, "symmetry": "A″", "area_percent_of_strongest": null, "kinetic_energy_and_motion": "O 66%, S 23%; bends SO₄ groups"}, {"frequency_cm-1": 585, "symmetry": "A′", "area_percent_of_strongest": null, "kinetic_energy_and_motion": "O 47%, P 32%, S 16%"}, {"frequency_cm-1": 597, "symmetry": "A″", "area_percent_of_strongest": null, "kinetic_energy_and_motion": "P 45%, O 45%; bends PO₄ groups"}, {"frequency_cm-1": 612, "symmetry": "A′", "area_percent_of_strongest": null, "kinetic_energy_and_motion": "O 57%, P 21%, S 16%"}, {"frequency_cm-1": 614, "symmetry": "A″", "area_percent_of_strongest": null, "kinetic_energy_and_motion": "O 57%, S 23%; bends SO₄ groups"}, {"frequency_cm-1": 614, "symmetry": "A′", "area_percent_of_strongest": null, "kinetic_energy_and_motion": "O 49%, P 36%; bends PO₄ groups"}, {"frequency_cm-1": 622, "symmetry": "A′", "area_percent_of_strongest": null, "kinetic_energy_and_motion": "O 57%, P 34%; bends PO₄ groups"}, {"frequency_cm-1": 630, "symmetry": "A″", "area_percent_of_strongest": null, "kinetic_energy_and_motion": "O 56%, P 36%; bends PO₄ groups"}, {"frequency_cm-1": 643, "symmetry": "A′", "area_percent_of_strongest": null, "kinetic_energy_and_motion": "O 61%, P 27%; bends PO₄ groups"}, {"frequency_cm-1": 661, "symmetry": "A″", "area_percent_of_strongest": null, "kinetic_energy_and_motion": "O 61%, P 29%; bends PO₄ groups"}, {"frequency_cm-1": 671, "symmetry": "A′", "area_percent_of_strongest": null, "kinetic_energy_and_motion": "O 68%, S 23%; bends SO₄ groups"}, {"frequency_cm-1": 676, "symmetry": "A″", "area_percent_of_strongest": null, "kinetic_energy_and_motion": "O 70%, S 23%; bends SO₄ groups"}, {"frequency_cm-1": 838, "symmetry": "A′", "area_percent_of_strongest": null, "kinetic_energy_and_motion": "O 67%, P 32%; stretches P–O antisymmetrically"}, {"frequency_cm-1": 860, "symmetry": "A′", "area_percent_of_strongest": null, "kinetic_energy_and_motion": "O 79%, P 21%; stretches P–O antisymmetrically"}, {"frequency_cm-1": 864, "symmetry": "A″", "area_percent_of_strongest": null, "kinetic_energy_and_motion": "O 78%, P 22%; stretches P–O antisymmetrically"}, {"frequency_cm-1": 934, "symmetry": "A″", "area_percent_of_strongest": null, "kinetic_energy_and_motion": "O 67%, S 20%"}, {"frequency_cm-1": 961, "symmetry": "A″", "area_percent_of_strongest": null, "kinetic_energy_and_motion": "O 78%, P 19%; stretches P–O"}, {"frequency_cm-1": 975, "symmetry": "A′", "area_percent_of_strongest": null, "kinetic_energy_and_motion": "O 67%, S 30%; stretches S–O antisymmetrically"}, {"frequency_cm-1": 1003, "symmetry": "A′", "area_percent_of_strongest": null, "kinetic_energy_and_motion": "O 81%, P 16%; stretches P–O"}, {"frequency_cm-1": 1005, "symmetry": "A″", "area_percent_of_strongest": null, "kinetic_energy_and_motion": "O 81%, P 18%; stretches P–O"}, {"frequency_cm-1": 1037, "symmetry": "A′", "area_percent_of_strongest": null, "kinetic_energy_and_motion": "O 79%, S 16%; stretches S–O"}, {"frequency_cm-1": 1061, "symmetry": "A″", "area_percent_of_strongest": null, "kinetic_energy_and_motion": "O 90%; stretches S–O"}, {"frequency_cm-1": 1101, "symmetry": "A′", "area_percent_of_strongest": null, "kinetic_energy_and_motion": "O 97%; stretches Nb–O"}, {"frequency_cm-1": 1117, "symmetry": "A″", "area_percent_of_strongest": null, "kinetic_energy_and_motion": "O 85%; stretches P–O"}, {"frequency_cm-1": 1124, "symmetry": "A′", "area_percent_of_strongest": null, "kinetic_energy_and_motion": "O 79%, P 17%; stretches P–O"}, {"frequency_cm-1": 1144, "symmetry": "A″", "area_percent_of_strongest": null, "kinetic_energy_and_motion": "O 83%, P 15%; stretches P–O"}, {"frequency_cm-1": 1147, "symmetry": "A′", "area_percent_of_strongest": null, "kinetic_energy_and_motion": "O 75%, P 16%; stretches P–O"}, {"frequency_cm-1": 1163, "symmetry": "A″", "area_percent_of_strongest": null, "kinetic_energy_and_motion": "O 69%, S 23%; stretches S–O antisymmetrically"}, {"frequency_cm-1": 1172, "symmetry": "A′", "area_percent_of_strongest": null, "kinetic_energy_and_motion": "O 65%, P 34%; stretches P–O antisymmetrically"}, {"frequency_cm-1": 1190, "symmetry": "A″", "area_percent_of_strongest": null, "kinetic_energy_and_motion": "O 64%, S 24%; stretches S–O antisymmetrically"}, {"frequency_cm-1": 1201, "symmetry": "A″", "area_percent_of_strongest": null, "kinetic_energy_and_motion": "O 64%, S 18%, P 18%"}, {"frequency_cm-1": 1218, "symmetry": "A′", "area_percent_of_strongest": null, "kinetic_energy_and_motion": "O 62%, P 27%; stretches P–O antisymmetrically"}, {"frequency_cm-1": 1230, "symmetry": "A″", "area_percent_of_strongest": null, "kinetic_energy_and_motion": "O 61%, P 28%; stretches P–O antisymmetrically"}, {"frequency_cm-1": 1247, "symmetry": "A′", "area_percent_of_strongest": null, "kinetic_energy_and_motion": "O 60%, S 34%; stretches S–O antisymmetrically"}, {"frequency_cm-1": 1267, "symmetry": "A′", "area_percent_of_strongest": null, "kinetic_energy_and_motion": "O 68%, P 17%, S 15%; stretches P–O antisymmetrically"}, {"frequency_cm-1": 1346, "symmetry": "A″", "area_percent_of_strongest": null, "kinetic_energy_and_motion": "O 62%, P 23%; stretches P–O antisymmetrically"}], "optical_modes_by_where_symmetry_allows_them": {"Raman and infrared": "49A′ + 50A″"}, "mean_electronic_permittivity": 3.06}, "ground_state": {"method": "r²SCAN", "program": "dft", "energy_above_hull_meV_per_atom": 23, "magnetic_order": "none"}, "notes_on_the_results": {"notes": ["By the unsettled areas, the line of largest area above 50 cm⁻¹, at 1267 cm⁻¹ and of symmetry A′, has an efficiency of 96.9 × 10⁻⁹ per cm and steradian, and 14% of the area of all the transverse lines above 50 cm⁻¹. Together, they have 703 × 10⁻⁹ per cm and steradian.", "No strongest line or area counts as a value, since the structure is unstable as calculated.", "In the vibration at 1267 cm⁻¹, with the largest move of an atom taken as 0.1 Å, the first-order changes of length include −0.06 to +0.15 Å for S–O (1.45 to 1.50 Å long, and changing most at 1.45), −0.04 to +0.15 Å for P–O (1.48 to 1.58 Å long, and changing most at 1.48), +0.02 Å for Nb–O (1.89 to 2.12 Å long) and −0.10 to −0.01 Å for Ga–O (1.90 to 2.03 Å long, and changing most at 1.91).", "For the three strongest lines by the unsettled areas, the sites with at least 15% of the kinetic energy are: O1 (25%), O4 (23%) and S (15%) in the A′ line at 1267 cm⁻¹; O7 (16%) and O8 (15%) in the A′ line at 1101 cm⁻¹; O7 (43%) and S (16%) in the A′ line at 1037 cm⁻¹. An element's sites are numbered in the structure's order.", "An imaginary frequency means that in r²SCAN the crystal would distort along that vibration. Moving the atoms along the vibration at 33i cm⁻¹ would lower the space group to P1."]}, "run_times": {"this_property": ["r²SCAN DFPT Γ-point phonons, permittivity and Born charges with their ground state (34 atoms, 24 k-points, further k-points of its own for the field's response): 2.0 min on 16 vCPUs (AMD EPYC).", "r²SCAN DFPT Raman tensors and χ⁽²⁾ with their ground state (34 atoms, 2×2×2 k-mesh, 3×3×3 k-mesh for the density and further k-points of its own for the field's response): 3.6 min on 16 vCPUs (Intel Xeon).", "Together these used 90 vCPU-minutes."]}}